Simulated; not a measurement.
{"formula": "Co5Ni6Rh", "space_group": "Cmmm", "property": "orbital make-up of the electronic states", "method": {"name": "r²SCAN, with Löwdin's projections of the states", "program": "our DFT code", "known_error": "In our tests on 61 crystals, our DFT code and VASP agreed within 0.05 eV on a centre and 1 point on a share nine times in ten, but another choice of orbitals often changes a share by 10 to 60% of itself, and typically moves a centre by 0.1 eV, or by 0.3 for an early metal's d and 0.7 for a metal's p."}, "notes": ["Our DFT code projects the states on free atoms' orbitals, made orthogonal by Löwdin's method, and our own script averages over energy, so counts and shares are approximate.", "A shell's centre is the mean energy of the middle 80% of its filled states, over all its element's atoms, and its marks are the means around their 10% and 90% points. Its count includes its share of the bonds, so a formally empty shell has one too.", "Energies are from the Fermi level, and states are counted down to −12 eV. A shell may have gaps between its marks, so its centre is a mean and needn't be a level. Weight in a distant band can pull a mark far out, and the centre too.", "Densities of states are of both spins, and are converged to about 5%, except beside narrow peaks and in dips. Those at the Fermi level are averaged over about 0.1 eV, so beside a steep edge they take in its tail.", "The rest of the states lies in shells that aren't named, such as most elements' outer s, or in no orbital, as between the atoms. Most metals' empty p shells aren't projected on, so their neighbours' counts and shares take in part of that weight.", "The remaining notes are on the crystal's structure and ground state.", "r²SCAN puts the magnetic metals Cr, Fe and Co too low in energy beside many of their compounds, so one that has been made can seem unstable, most of all where that element is among its competing phases.", "r²SCAN can give a metal moments that are too large, or that the real one lacks, and can choose the wrong order."], "caution": "The crystal's structure or ground state is in some doubt; see the notes after the results.", "values": {"filled_shells": {"Co 3d": {"electrons_per_atom": 7.7, "centre_eV": -3.01, "lower_mark_eV": -5.1, "upper_mark_eV": -0.9}, "Ni 3d": {"electrons_per_atom": 8.8, "centre_eV": -2.39, "lower_mark_eV": -4.5, "upper_mark_eV": -0.9}, "Rh 4d": {"electrons_per_atom": 8.4, "centre_eV": -3.32, "lower_mark_eV": -5.5, "upper_mark_eV": -0.9}}, "states_at_the_fermi_level_per_eV_per_atom": 0.68, "mean_states_per_eV_per_atom_in_ranges_from_the_fermi_level": {"−1.5 to 0 eV": 1.35, "−0.3 to 0 eV": 0.77, "0 to 0.3 eV": 0.76, "0 to 1.5 eV": 0.96}, "shares_at_the_fermi_level_percent": {"Co 3d": 44, "Ni 3d": 35, "Rh 4d": 8, "the rest": 14}, "states_at_the_fermi_level_per_eV_per_atom_of_its_element": {"Co 3d": 0.72, "Ni 3d": 0.47, "Rh 4d": 0.64}}, "structure": {"cell": {"a": 3.48, "b": 10.431, "c": 7.25}, "sites": [["Co", "2a", 0, 0, 0], ["Co", "4i", 0, 0.3339, 0], ["Co", "4j", 0, 0.3281, 0.5], ["Ni", "4l", 0, 0.5, 0.2438], ["Ni", "8n", 0, 0.168, 0.2457], ["Rh", "2d", 0, 0, 0.5]], "relaxed_in": "r²SCAN", "starting_structure": "a calculated one from the Alexandria database"}, "ground_state": {"method": "r²SCAN", "program": "our DFT code", "energy_above_hull_meV_per_atom": 12, "magnetic_order": "ferromagnetic"}, "notes_on_the_results": {"notes": ["Within 1.5 eV of the Fermi level the density of states, per eV and atom and averaged over about 0.1 eV, is highest (2.66) at the lower end of that range. Within 1.5 eV of the Fermi level it is lowest (0.35) at the upper end of that range.", "The remaining notes are on the crystal's structure and ground state.", "The ground state leaves out spin–orbit coupling, which is strong on Rh, and can change or remove the moments, and with them the order and any gap."]}, "run_times": {"this_property": ["Our DFT code, r²SCAN single point with density of states (12 atoms, 605 k-points, 3,600-point k-mesh for the density of states, spin-polarised): 85 s on 16 vCPUs (AMD EPYC)."]}}